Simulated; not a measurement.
{"material": "amorphous SiO₂/largely crystalline HfO₂ with an oxide layer of 50% B and 50% Sr", "family": "dipole layers between amorphous silica and largely crystalline hafnia", "design": {"dopant": "B", "codopant": "Sr", "share": 50}, "added_cations_1e14_per_cm2": {"B": 3.63, "Sr": 3.63}, "method": "Learned potentials made this structure. NEP89 quenched the two films, and PET-MAD relaxed them, and then, with every mass set to 25 u, melted the middle of the stack at 5000 K, held it at 3200 K for 4.5 ps, cooled it to 1400 K in 9 ps and then to 100 K, and relaxed it. r²SCAN at 500 eV (PAW, Γ point, dipole correction) then relaxed it for up to 12 steps, towards 0.12 eV/Å. Atoms tagged 0 stayed where the potentials put them, and those tagged 2 moved as one body. The undoped stacks' and crystalline oxides' values were calculated beforehand in the DFT code, with the same PAW files. A threshold shift is the vacuum step of a blank, which is the same stack with a layer of HfO₂, less this stack's.", "check_against_measurements": "This method missed its check: for six elements, differences between mean shifts were 0.32 V off, where 0.25 was allowed and predicting no change gives 0.44. That supports a large change's direction, and not its size. The other quantities are unchecked. No measured shift was compared for B. Measured with Sr alone, in other stacks: the most negative of five caps of unknown dose (Kirsch et al., Applied Physics Letters, 2008), whose shifts were 0.25 to 0.6 V in size (Sivasubramani et al., VLSI Symposium 2007).", "limits": "There is no silicon channel, gate metal or fixed charge, and the layer was put at the interface by hand. The potentials have no explicit long-range electrostatics. PET-MAD's energies favour large dipoles more than r²SCAN's do, so it probably exaggerates differences between layers. The slab's free faces can set its gap. The melt's height is fixed by an assumed volume for each oxide, which the added thickness mostly repeats.", "note": "This is one small glass. Its step scatters from glass to glass by 0.6 to 1.2 V, depending on the layer, so only the mean of many is a prediction. A state's shares are as the DFT code divides it among the atoms, and another division would give other shares.", "zero_of_the_shifts": "The blank only adds HfO₂ to HfO₂, which should shift nothing, yet its vacuum step lies 0.26 ± 0.05 V from that of the stack with no layer, for an unknown cause. So the zero of these shifts is unsure by about that much, and those from the blank were mostly more negative than the measured ones.", "threshold_shift_of_all_cells_V": {"mean": -0.779, "standard_error": 0.09, "cells": 127, "mean_from_the_stack_with_no_layer": -0.516}, "r2SCAN": {"vacuum_step_hafnia_less_silica_eV": -0.129, "slab_gap_eV": 4.176, "highest_filled_state_shares": {"Si": 0.0, "O": 0.94, "Hf": 0.03, "Sr": 0.02, "B": 0.01}, "lowest_empty_state_shares": {"Si": 0.29, "O": 0.68, "Hf": 0.0, "Sr": 0.01, "B": 0.0}, "threshold_shift_V": -1.119, "largest_force_left_eV_per_angstrom": 1.027, "dopants": {"B": {"effective_coordination_number": 2.93, "oxygen_bond_angstrom": 1.371, "share_of_its_oxygens_on_Si": 0.45, "share_of_its_oxygens_on_Hf": 0.45}, "Sr": {"effective_coordination_number": 4.72, "oxygen_bond_angstrom": 2.486, "share_of_its_oxygens_on_Si": 0.25, "share_of_its_oxygens_on_Hf": 0.69}}, "Si_O_Si_bridges": 45, "oxygens_on_one_Si": 6, "O_O_bonds": 0}, "structure_from_the_learned_potentials": {"cell_angstrom": [10.5, 10.5, 29.0], "elements": "Si O O O O O O Si O Si O O Si O Si Si O O O O O O O Si O Si Si Si O Si O O Si O Si O O O Si Si O O O O O O Si Si O O O O O O Si Si O O O O O Si Si O O O O Si O Si O Si Hf O O Hf O O Hf Hf Hf O O Hf O O Hf O O O O O O Hf Hf O O Hf O O O O O O O O Hf O O Hf O O Hf Hf O O Hf O O O O O O Hf O Hf O O O Hf O O O Hf Hf Hf Hf O O O O O Hf Hf O O O O O O Sr Sr B O O Sr O Sr B B B O", "tags": "111010101010111010011001010101100011111010010110000111001101001101000001211112221112221121212212111211121112221221221211222121111212212121212222111111111111111111", "positions_angstrom": [[7.022, 4.238, 11.973], [2.404, 10.416, 11.345], [10.42, 5.115, 13.982], [4.388, 4.452, 6.159], [2.473, 7.727, 11.698], [7.135, 4.186, 6.092], [2.562, 2.617, 11.769], [8.097, 5.47, 6.468], [6.757, 2.665, 12.312], [2.338, 1.19, 5.903], [6.425, 1.457, 9.89], [5.652, 2.505, 7.536], [5.573, 7.414, 9.718], [6.999, 6.65, 9.906], [9.266, 5.909, 13.165], [0.326, 8.301, 8.528], [8.172, 8.534, 11.617], [5.387, 7.601, 8.137], [7.51, 8.94, 7.07], [6.948, 0.142, 12.14], [0.243, 3.669, 11.966], [2.685, 3.723, 7.871], [7.8, 0.941, 7.661], [1.529, 3.633, 11.023], [9.202, 10.196, 5.515], [6.191, 1.385, 11.48], [0.176, 9.542, 5.846], [0.282, 3.513, 13.59], [9.549, 5.746, 5.767], [3.223, 1.292, 11.131], [9.738, 6.472, 11.714], [5.148, 8.707, 5.875], [6.307, 1.23, 8.308], [0.181, 9.492, 7.46], [1.72, 8.993, 11.039], [5.684, 5.042, 12.355], [9.583, 8.041, 9.519], [4.347, 6.557, 10.337], [7.324, 5.24, 9.179], [5.132, 10.328, 6.131], [8.133, 4.752, 13.018], [1.743, 5.409, 5.931], [5.978, 4.854, 8.373], [2.186, 5.12, 10.861], [0.517, 6.892, 7.738], [3.406, 1.643, 9.552], [3.171, 6.297, 11.411], [0.481, 6.482, 6.164], [0.49, 7.967, 5.378], [2.345, 2.781, 5.446], [3.814, 0.568, 5.586], [5.75, 8.81, 10.545], [1.613, 8.704, 9.445], [9.1, 3.506, 16.543], [2.765, 4.144, 6.301], [6.256, 7.944, 6.806], [7.552, 4.253, 10.445], [8.82, 7.18, 14.015], [8.501, 5.274, 8.043], [4.65, 1.153, 11.834], [6.557, 0.323, 5.468], [7.849, 10.387, 6.399], [6.711, 9.078, 11.832], [0.231, 8.968, 11.677], [1.267, 0.123, 5.274], [1.116, 2.887, 9.632], [5.297, 0.058, 7.757], [2.272, 2.344, 8.617], [1.971, 1.234, 7.487], [5.749, 4.013, 6.982], [7.004, 6.656, 6.188], [9.558, 7.986, 11.133], [9.974, 2.197, 23.291], [4.75, 0.44, 19.098], [7.094, 4.044, 19.957], [0.356, 5.689, 19.619], [7.165, 0.432, 20.076], [3.576, 3.946, 23.718], [2.133, 7.445, 22.196], [4.724, 5.694, 23.284], [2.997, 4.051, 18.152], [6.721, 6.351, 17.738], [4.546, 7.354, 19.943], [9.972, 5.696, 23.3], [5.974, 5.695, 21.699], [6.016, 0.444, 23.665], [0.782, 2.264, 19.627], [1.978, 3.999, 20.045], [8.824, 7.448, 23.726], [3.224, 7.303, 16.302], [8.827, 0.453, 23.726], [1.544, 0.435, 20.107], [8.825, 3.945, 23.721], [4.722, 9.192, 23.29], [0.698, 9.132, 19.567], [0.723, 9.19, 21.714], [4.603, 3.655, 19.296], [8.588, 3.658, 18.384], [9.208, 5.624, 18.37], [0.767, 3.948, 23.664], [7.134, 7.399, 20.045], [9.859, 2.352, 14.074], [9.982, 3.853, 19.879], [3.251, 9.193, 21.902], [9.905, 7.49, 19.808], [1.977, 9.058, 18.053], [3.061, 7.375, 18.396], [8.503, 2.198, 21.902], [0.767, 0.447, 23.664], [7.389, 7.447, 22.192], [9.621, 1.737, 18.594], [3.575, 7.445, 23.716], [9.974, 9.196, 23.301], [5.788, 5.742, 19.489], [8.502, 9.199, 21.915], [3.248, 5.695, 21.901], [8.155, 0.367, 18.015], [0.73, 2.196, 21.708], [4.357, 5.714, 17.908], [1.867, 2.379, 17.965], [0.722, 5.7, 21.712], [3.254, 2.194, 21.907], [6.016, 3.952, 23.664], [5.808, 2.065, 19.602], [3.576, 0.443, 23.72], [5.716, 9.126, 19.546], [6.06, 8.357, 13.093], [4.956, 8.881, 15.131], [1.694, 5.679, 18.023], [7.39, 0.448, 22.198], [1.85, 7.385, 20.082], [8.501, 5.698, 21.911], [6.015, 7.441, 23.66], [8.465, 7.55, 18.342], [7.387, 3.948, 22.192], [5.219, 7.05, 16.387], [4.722, 2.195, 23.297], [7.101, 9.145, 18.08], [5.976, 2.201, 21.714], [9.064, 7.542, 16.358], [0.766, 7.447, 23.674], [5.976, 9.191, 21.707], [2.138, 3.944, 22.192], [2.139, 0.444, 22.193], [4.736, 8.497, 17.83], [8.418, 0.569, 16.132], [1.773, 3.5, 14.262], [3.19, 3.775, 16.091], [3.621, 5.897, 12.942], [6.986, 2.209, 17.978], [3.656, 10.385, 16.8], [7.677, 2.496, 15.01], [2.599, 2.848, 15.246], [6.986, 7.901, 15.292], [5.25, 5.764, 14.67], [0.18, 1.51, 16.212], [2.603, 1.532, 15.344], [2.001, 5.831, 15.139], [8.35, 7.531, 15.262], [4.912, 5.576, 13.392], [6.013, 8.494, 14.446], [9.637, 9.513, 18.387]]}, "structure_after_r2SCAN": {"cell_angstrom": [10.5, 10.5, 29.0], "elements": "Si O O O O O O Si O Si O O Si O Si Si O O O O O O O Si O Si Si Si O Si O O Si O Si O O O Si Si O O O O O O Si Si O O O O O O Si Si O O O O O Si Si O O O O Si O Si O Si Hf O O Hf O O Hf Hf Hf O O Hf O O Hf O O O O O O Hf Hf O O Hf O O O O O O O O Hf O O Hf O O Hf Hf O O Hf O O O O O O Hf O Hf O O O Hf O O O Hf Hf Hf Hf O O O O O Hf Hf O O O O O O Sr Sr B O O Sr O Sr B B B O", "tags": "111010101010111010011001010101100011111010010110000111001101001101000001211112221112221121212212111211121112221221221211222121111212212121212222111111111111111111", "positions_angstrom": [[6.966, 4.137, 11.919], [2.496, 10.376, 11.306], [10.194, 4.929, 13.973], [4.388, 4.452, 6.159], [2.472, 7.688, 11.644], [7.135, 4.186, 6.092], [2.591, 2.56, 11.815], [8.097, 5.47, 6.468], [6.941, 2.552, 12.287], [2.338, 1.19, 5.903], [6.475, 1.384, 9.89], [5.652, 2.505, 7.536], [5.559, 7.372, 9.732], [6.999, 6.619, 9.91], [9.223, 5.891, 13.111], [0.326, 8.301, 8.528], [8.174, 8.459, 11.647], [5.387, 7.601, 8.137], [7.51, 8.94, 7.07], [6.93, 0.044, 12.202], [0.278, 3.521, 12.06], [2.685, 3.723, 7.871], [7.8, 0.941, 7.661], [1.539, 3.569, 11.09], [9.202, 10.196, 5.515], [6.265, 1.308, 11.489], [0.176, 9.542, 5.846], [0.12, 3.327, 13.68], [9.549, 5.746, 5.767], [3.276, 1.279, 11.124], [9.834, 6.488, 11.733], [5.148, 8.707, 5.875], [6.307, 1.23, 8.308], [0.181, 9.492, 7.46], [1.752, 8.977, 11.022], [5.494, 4.658, 12.256], [9.587, 8.053, 9.527], [4.334, 6.49, 10.301], [7.326, 5.215, 9.181], [5.132, 10.328, 6.131], [7.939, 4.963, 12.864], [1.743, 5.409, 5.931], [5.978, 4.854, 8.373], [2.174, 5.058, 10.89], [0.517, 6.892, 7.738], [3.432, 1.666, 9.544], [3.171, 6.247, 11.415], [0.481, 6.482, 6.164], [0.49, 7.967, 5.378], [2.345, 2.781, 5.446], [3.814, 0.568, 5.586], [5.735, 8.726, 10.628], [1.616, 8.71, 9.422], [8.825, 3.078, 16.562], [2.765, 4.144, 6.301], [6.256, 7.944, 6.806], [7.521, 4.17, 10.391], [8.896, 7.136, 14.07], [8.501, 5.274, 8.043], [4.71, 1.173, 11.821], [6.557, 0.323, 5.468], [7.849, 10.387, 6.399], [6.703, 8.97, 11.924], [0.254, 9.01, 11.656], [1.267, 0.123, 5.274], [1.135, 2.85, 9.668], [5.297, 0.058, 7.757], [2.272, 2.344, 8.617], [1.971, 1.234, 7.487], [5.749, 4.013, 6.982], [7.004, 6.656, 6.188], [9.591, 7.997, 11.147], [9.655, 1.598, 23.348], [4.445, -0.128, 19.12], [6.805, 3.48, 19.99], [0.049, 5.089, 19.725], [6.864, -0.164, 20.101], [3.257, 3.347, 23.774], [1.815, 6.846, 22.252], [4.406, 5.095, 23.34], [2.753, 3.444, 18.206], [6.419, 5.786, 17.772], [4.272, 6.814, 19.998], [9.653, 5.097, 23.356], [5.655, 5.096, 21.756], [5.697, -0.155, 23.722], [0.483, 1.673, 19.664], [1.667, 3.369, 20.109], [8.506, 6.848, 23.783], [2.845, 6.508, 16.34], [8.509, -0.146, 23.782], [1.227, -0.168, 20.123], [8.506, 3.346, 23.778], [4.404, 8.593, 23.346], [0.38, 8.529, 19.624], [0.405, 8.591, 21.771], [4.307, 3.023, 19.37], [8.289, 3.096, 18.423], [8.986, 5.072, 18.364], [0.448, 3.349, 23.721], [6.844, 6.822, 20.082], [9.587, 2.189, 14.004], [9.658, 3.262, 19.925], [2.933, 8.594, 21.958], [9.582, 6.902, 19.878], [1.587, 8.37, 18.034], [2.788, 6.778, 18.481], [8.184, 1.599, 21.959], [0.449, -0.153, 23.721], [7.07, 6.848, 22.249], [9.334, 1.192, 18.56], [3.257, 6.845, 23.773], [9.656, 8.597, 23.358], [5.515, 5.177, 19.545], [8.184, 8.6, 21.972], [2.929, 5.096, 21.957], [7.872, -0.19, 17.993], [0.412, 1.596, 21.765], [4.07, 5.139, 18.042], [1.551, 1.798, 17.98], [0.403, 5.1, 21.769], [2.936, 1.594, 21.964], [5.698, 3.352, 23.721], [5.537, 1.468, 19.657], [3.258, -0.156, 23.777], [5.413, 8.563, 19.553], [6.095, 8.252, 13.205], [4.754, 8.191, 15.162], [1.4, 5.059, 18.173], [7.071, -0.151, 22.254], [1.548, 6.807, 20.144], [8.182, 5.099, 21.968], [5.697, 6.842, 23.717], [8.15, 6.983, 18.412], [7.068, 3.349, 22.249], [4.815, 6.415, 16.359], [4.404, 1.596, 23.353], [6.801, 8.585, 18.084], [5.658, 1.602, 21.77], [8.943, 6.964, 16.409], [0.447, 6.848, 23.73], [5.658, 8.592, 21.764], [1.819, 3.345, 22.248], [1.82, -0.155, 22.25], [4.369, 7.95, 17.83], [8.141, 0.082, 16.108], [1.426, 3.312, 14.67], [3.226, 3.089, 16.245], [3.66, 5.88, 12.91], [6.712, 1.646, 18.02], [3.22, 9.893, 16.908], [7.402, 2.074, 14.998], [2.374, 2.415, 15.363], [6.898, 7.426, 15.338], [5.192, 5.268, 14.613], [-0.119, 1.152, 16.125], [2.244, 1.077, 15.256], [0.565, 5.755, 16.047], [8.257, 7.185, 15.297], [4.81, 5.26, 13.332], [5.911, 8.025, 14.538], [9.31, 8.933, 18.451]]}, "run_times": ["melt and quench of 2 cells with the learned potential PET-MAD, 64 runs (162 atoms): 2,868 to 6,389 s each on 4 vCPUs (AMD EPYC).", "r²SCAN relaxation, 128 runs (162 atoms): 114 to 1,656 s each on 16 vCPUs (AMD EPYC, Intel Xeon).", "HSE06 single point, 4 runs (162 atoms): 556 to 766 s each on 16 vCPUs (AMD EPYC, Intel Xeon)."]}